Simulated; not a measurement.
{"material": "CaAu", "space_group": "Cmcm (63)", "method": "Plane-wave PAW DFT in our DFT code, on a perfect, fully ordered crystal, which may really be disordered, or stable only at another pressure or temperature. The main method, r²SCAN, relaxed it at 0 K within its space group, and searched its primitive cell for a lower electronic or magnetic state. Its Fermi surface is in r²SCAN, PBEsol, LAK (the meta-GGA of Lebeda, Aschebrock and Kümmel), HSE06 and r²SCAN with spin–orbit coupling, all from that structure and any moments, with no further search. Spin–orbit coupling is left out unless it's named. The interpolated bands were cut into sheets at a row of energies, for a thermal mean at 295 K, and Chambers's formula was summed over the electrons' semiclassical orbits on them, without magnetic breakdown. Except in any section on phonons, the scattering isn't calculated. Every state is assumed to have either the same mean free path λ or the same relaxation time, whose size then cancels from the weak-field Hall coefficient.", "definitions": "The Hall tensor R is that of E = (R B) × J, and is negative for electrons. Its mean is a third of its trace. The Hall density is 1/|eR|, from that mean, and counts the carriers only for a single round pocket. ρλ is the resistivity times an equal path, and its mean is that of the mean conductivity. The Hall mobility is the size of the mean R over the mean resistivity, so in an anisotropic metal it mixes directions. It's left out where the anisotropy is extreme, or puts it above the mobility for every choice of axes. The ballistic conductance is per area of the named plane. x lies along a, y in the plane of a and b, and z at right angles to both.", "tests": "Our tests, as shares of a Hall tensor's largest component (or of 0.5e-10 m³/C, if that is more), for assumed scattering: in the main method, finer meshes and sheets moved about 4,000 metals' tensors at 0 K by a median 0.3%, about one in 100 by over 10%, and the worst by 56%. Our own sum over the triangles stands in for the orbits where the usual sheets failed, where ρλ differs over tenfold between directions, or where the tensors at 0 and 295 K lie very far apart. In PBEsol, VASP with BoltzTraP2 repeated 131 cells of up to 8 atoms within a median 2.5% for equal paths and 5% for equal times, though a tenth were over about 20% off, and the worst 73%. The finer settings moved the mean transverse magnetoresistance at 100 T nm by a median 0.3% of itself and up to 20%, where it's over 0.001%. HSE06's k-mesh is twice as coarse as the others', and neither it nor the phonons' meshes were tested.", "lab_check": "Our Hall coefficients missed their lab check, which was fixed beforehand for equal paths. In 15 nonmagnetic compounds at room temperature, two of them silicides and none an aluminide, the main method's differed from the measured ones by a median 59%, with one sign wrong, and 5 of 14 elements' signs were wrong too. For equal times the compounds' differed by 57%, with no sign wrong. With the phonons' own scattering they differed by 39%, with no sign wrong, in the 14 that gave a value. Most of the measurements are of films or were read off figures, and three doubtful ones were left out. Other studies of three of our worst misses, which we looked for only afterwards, differ from those used by up to tenfold and lie nearer to ours, so these figures may overstate our errors up to twofold.", "series": ["The Au–Ca system: Hall coefficients", "Crystals in Cmcm with 2 Au and 2 X in the primitive cell: Hall coefficients", "Crystals in Cmcm with 2 Ca and 2 X in the primitive cell: Hall coefficients"], "doubts": ["Some of these results are doubtful; see the notes after them."], "with_the_phonons'_scattering": {"method": "The linearised Boltzmann equation was solved at 295 K, at each functional's own 0 K lattice and without spin–orbit coupling, with harmonic phonons and their couplings from density-functional perturbation theory. It leaves out thermal expansion, anharmonicity, defects and all other scattering. The mean free path is ρλ over the resistivity, averaged over three axes.", "by_method": {"r²SCAN": {"Hall_coefficient_1e-10_m3_C": {"field along a": -0.983, "field along b": 0.381, "field along c": 0.638, "mean": 0.012}, "resistivity_uohm_cm": {"along a": 21.8, "along b": 18.4, "along c": 9.94, "mean": 14.9}, "mean_free_path_nm": 9.19, "cell_lengths_A": [3.989, 11.037, 4.579]}, "PBEsol": {"Hall_coefficient_1e-10_m3_C": {"field along a": -0.781, "field along b": 0.372, "field along c": 0.243, "mean": -0.055}, "resistivity_uohm_cm": {"along a": 19.2, "along b": 17.3, "along c": 8.9, "mean": 13.5}, "mean_free_path_nm": 9.93, "cell_lengths_A": [3.93, 10.932, 4.557]}, "RPBE": {"Hall_coefficient_1e-10_m3_C": {"field along a": -1.08, "field along b": 0.13, "field along c": -0.056, "mean": -0.334}, "resistivity_uohm_cm": {"along a": 22.7, "along b": 17.4, "along c": 10.2, "mean": 15.0}, "mean_free_path_nm": 9.63, "Hall_mobility_cm2_V_s": 2.2, "cell_lengths_A": [4.07, 11.296, 4.696]}}, "the_resistivity's_lab_check": "This method missed its lab check. At room temperature the main method differed from the measured phonon-limited resistivities of 10 compounds by a factor of 1.6 on average (7 too low). Studies of one compound can differ by 70%. It differed from 16 less certain values, most of which include defects' resistance, by a factor of 1.9 on average (15 too low)."}, "Hall_coefficient_at_295_K_for_assumed_scattering_1e-10_m3_C": {"r²SCAN": {"equal_mean_free_paths": {"field along a": -0.402, "field along b": 0.319, "field along c": -1.59, "mean": -0.556}, "equal_relaxation_times": {"field along a": -0.737, "field along b": 0.283, "field along c": 0.464, "mean": 0.003}}, "PBEsol": {"equal_mean_free_paths": {"field along a": -0.368, "field along b": 0.417, "field along c": -1.7, "mean": -0.551}, "equal_relaxation_times": {"field along a": -0.64, "field along b": 0.3, "field along c": 0.3, "mean": -0.013}}, "LAK": {"equal_mean_free_paths": {"field along a": -0.495, "field along b": 0.228, "field along c": -1.73, "mean": -0.666}, "equal_relaxation_times": {"field along a": -0.72, "field along b": 0.242, "field along c": 0.384, "mean": -0.031}}, "HSE06": {"equal_mean_free_paths": {"field along a": 0.932, "field along b": -0.258, "field along c": -1.63, "mean": -0.319}, "equal_relaxation_times": {"field along a": -0.489, "field along b": -0.091, "field along c": 0.235, "mean": -0.115}}, "r²SCAN with spin–orbit coupling": {"equal_mean_free_paths": {"field along a": 0.042, "field along b": 0.353, "field along c": -1.28, "mean": -0.295}, "equal_relaxation_times": {"field along a": -1.13, "field along b": 0.365, "field along c": 0.689, "mean": -0.026}}}, "its_mean_for_equal_paths": {"sign": "All 5 methods with a value have it negative, though they share that assumption.", "range_across_methods_1e-10_m3_C": 0.371, "as_percent_of_their_mean_size": 78.0}, "from_that_mean": {"r²SCAN": {"sign": "as of electrons", "Hall_density_1e22_per_cm3": 11.2, "Hall_density_per_atom": 2.83, "Hall_mobility_for_each_nm_of_path_cm2_V_s": 0.397}, "PBEsol": {"sign": "as of electrons", "Hall_density_1e22_per_cm3": 11.3, "Hall_density_per_atom": 2.85, "Hall_mobility_for_each_nm_of_path_cm2_V_s": 0.395}, "LAK": {"sign": "as of electrons", "Hall_density_1e22_per_cm3": 9.37, "Hall_density_per_atom": 2.36, "Hall_mobility_for_each_nm_of_path_cm2_V_s": 0.474}, "HSE06": {"sign": "as of electrons", "Hall_density_1e22_per_cm3": 19.6, "Hall_density_per_atom": 4.93, "Hall_mobility_for_each_nm_of_path_cm2_V_s": 0.225}, "r²SCAN with spin–orbit coupling": {"sign": "as of electrons", "Hall_density_1e22_per_cm3": 21.2, "Hall_density_per_atom": 5.33, "Hall_mobility_for_each_nm_of_path_cm2_V_s": 0.207}}, "by_band_in_r²SCAN_for_equal_paths": {"about": "The bands near the Fermi level, upwards in energy, but for those with next to no part. Two that a screw axis sticks together on a face of the zone count as one.", "bands": [{"percent_of_the_conductivity": 100.0, "part_of_the_mean_Hall_coefficient_1e-10_m3_C": -0.542}, {"percent_of_the_conductivity": 0.0, "part_of_the_mean_Hall_coefficient_1e-10_m3_C": -0.014}]}, "magnetoresistance": {"about": "The rise of the resistivity in a field, in % and to no finer than 0.001, for equal paths. It depends only on the field times the path. A mean is over fields and currents along x, y and z. These values have no lab check.", "transverse_mean": {"r²SCAN": {"100 T nm": 1.1, "1000 T nm": 35.0}, "PBEsol": {"100 T nm": 1.1, "1000 T nm": 35.0}, "LAK": {"100 T nm": 1.1, "1000 T nm": 36.0}, "HSE06": {"100 T nm": 1.4, "1000 T nm": 39.0}, "r²SCAN with spin–orbit coupling": {"100 T nm": 1.4, "1000 T nm": 38.0}}, "longitudinal_mean": {"r²SCAN": {"100 T nm": 0.49, "1000 T nm": 14.0}, "PBEsol": {"100 T nm": 0.47, "1000 T nm": 14.0}, "LAK": {"100 T nm": 0.47, "1000 T nm": 14.0}, "HSE06": {"100 T nm": 0.5, "1000 T nm": 12.0}, "r²SCAN with spin–orbit coupling": {"100 T nm": 0.43, "1000 T nm": 12.0}}, "in_r²SCAN_at_100_T_nm": {"field along x": {"current along x": 0.62, "current along y": 1.2, "current along z": 0.54}, "field along y": {"current along x": 2.1, "current along y": 0.45, "current along z": 0.98}, "field along z": {"current along x": 1.1, "current along y": 0.84, "current along z": 0.4}}}, "Fermi_surface": {"r²SCAN": {"rho_lambda_1e-16_ohm_m2": {"along a": 19.4, "along b": 15.8, "along c": 10.0, "mean": 14.0}, "mean_speed_1e5_m_s": 6.79, "ballistic_conductance_1e15_S_m2": {"(001)": 0.636, "(100)": 0.396, "(010)": 0.483, "(110)": 0.416, "(101)": 0.566, "(011)": 0.622, "(111)": 0.559}}, "PBEsol": {"rho_lambda_1e-16_ohm_m2": {"along a": 18.9, "along b": 16.0, "along c": 10.1, "mean": 14.0}, "mean_speed_1e5_m_s": 6.6, "ballistic_conductance_1e15_S_m2": {"(001)": 0.635, "(100)": 0.403, "(010)": 0.48, "(110)": 0.422, "(101)": 0.571, "(011)": 0.62, "(111)": 0.563}}, "LAK": {"rho_lambda_1e-16_ohm_m2": {"along a": 19.9, "along b": 15.7, "along c": 10.1, "mean": 14.1}, "mean_speed_1e5_m_s": 6.85, "ballistic_conductance_1e15_S_m2": {"(001)": 0.634, "(100)": 0.391, "(010)": 0.485, "(110)": 0.41, "(101)": 0.562, "(011)": 0.62, "(111)": 0.555}}, "HSE06": {"rho_lambda_1e-16_ohm_m2": {"along a": 21.1, "along b": 15.2, "along c": 10.2, "mean": 14.2}, "mean_speed_1e5_m_s": 8.2, "ballistic_conductance_1e15_S_m2": {"(001)": 0.626, "(100)": 0.373, "(010)": 0.49, "(110)": 0.401, "(101)": 0.546, "(011)": 0.617, "(111)": 0.544}}, "r²SCAN with spin–orbit coupling": {"rho_lambda_1e-16_ohm_m2": {"along a": 19.0, "along b": 16.1, "along c": 10.4, "mean": 14.2}, "mean_speed_1e5_m_s": 6.3, "ballistic_conductance_1e15_S_m2": {"(001)": 0.616, "(100)": 0.394, "(010)": 0.472, "(110)": 0.414, "(101)": 0.56, "(011)": 0.601, "(111)": 0.552}}}, "at_0_K": {"Hall_coefficient_1e-10_m3_C": {"r²SCAN": {"equal_mean_free_paths": {"field along a": -0.7, "field along b": 0.232, "field along c": -1.87, "mean": -0.78}, "equal_relaxation_times": {"field along a": -0.757, "field along b": 0.282, "field along c": 0.415, "mean": -0.02}}}, "largest_change_of_a_component_with_finer_meshes_and_sheets_in_r²SCAN": {"equal_mean_free_paths": {"1e-10_m3_C": 0.006, "percent_of_the_largest_component": 0.3}, "equal_relaxation_times": {"1e-10_m3_C": 0.006, "percent_of_the_largest_component": 0.8}}}, "copper_calculated_likewise": {"Hall_coefficient_at_295_K_1e-10_m3_C": {"with_the_phonons'_scattering": {"r²SCAN": -0.399, "PBEsol": -0.389, "RPBE": -0.477}, "equal_mean_free_paths": {"r²SCAN": -0.357, "PBEsol": -0.358, "LAK": -0.35, "HSE06": -0.375}, "equal_relaxation_times": {"r²SCAN": -0.452, "PBEsol": -0.453, "LAK": -0.444, "HSE06": -0.472}}, "transverse_magnetoresistance_at_100_T_nm_percent": {"r²SCAN": 0.027, "PBEsol": 0.027, "LAK": 0.027, "HSE06": 0.028}}, "structure_in_r²SCAN": {"conventional_cell": {"lengths_A": [3.9888, 11.0373, 4.5792], "angles_deg": [90.0, 90.0, 90.0]}, "primitive_vectors_A": [[1.9944, -5.5186, 0.0], [1.9944, 5.5186, 0.0], [0.0, 0.0, 4.5792]], "fractional_sites": [["Ca", 0.86, 0.14, 0.25], ["Ca", 0.14, 0.86, 0.75], ["Au", 0.5805, 0.4195, 0.25], ["Au", 0.4195, 0.5805, 0.75]]}, "notes_on_the_results": {"doubts": ["For a field along at least one axis, the Hall coefficient's sign depends on the scattering."]}, "run_times": ["r²SCAN relaxation of the crystal, with a search for lower electronic states, in our DFT code (4 atoms): 71 s on 32 vCPUs (AMD EPYC).", "r²SCAN Fermi sheets at 295 K, with their orbits in a magnetic field, in our DFT code (4 atoms): 105 s on 16 vCPUs (AMD EPYC).", "r²SCAN Fermi sheets at 0 K, with their orbits in a magnetic field, in our DFT code, 2 runs (4 atoms): 29 to 112 s each on 16 vCPUs (Intel Xeon).", "PBEsol Fermi sheets at 295 K, with their orbits in a magnetic field, in our DFT code (4 atoms): 167 s on 16 vCPUs (AMD EPYC 9755).", "LAK Fermi sheets at 295 K, with their orbits in a magnetic field, in our DFT code (4 atoms): 143 s on 16 vCPUs (Intel Xeon).", "HSE06 Fermi sheets at 295 K, with their orbits in a magnetic field, in our DFT code (4 atoms): 154 s on 16 vCPUs (Intel Xeon).", "r²SCAN with spin–orbit coupling Fermi sheets at 295 K, with their orbits in a magnetic field, in our DFT code (4 atoms): 128 s on 16 vCPUs (Intel Xeon).", "r²SCAN phonons and their Hall coefficient, in our DFT code (4 atoms): 803 s on 32 vCPUs (AMD EPYC).", "PBEsol relaxation of the crystal, with a search for lower electronic states, in our DFT code (4 atoms): 119 s on 32 vCPUs (Intel Xeon).", "PBEsol phonons and their Hall coefficient, in our DFT code (4 atoms): 702 s on 32 vCPUs (AMD EPYC).", "RPBE relaxation of the crystal, with a search for lower electronic states, in our DFT code (4 atoms): 61 s on 32 vCPUs (AMD EPYC).", "RPBE phonons and their Hall coefficient, in our DFT code (4 atoms): 749 s on 32 vCPUs (AMD EPYC)."]}